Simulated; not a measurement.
{"formula": "CoNiPt4", "space_group": "P4/mmm", "property": "optical response and colour of a metal", "method": {"name": "r²SCAN", "program": "dft", "known_error": "In our tests on 21 metals, its reflectance near 633 nm missed the measured one by 4 percentage points in the median, but by 19 to 28 in copper, TiN and AuAl₂, and in an earlier test by 38 in VN."}, "notes": ["The spectrum is that of independent particles, without local fields or spin–orbit coupling. The free electrons' damping isn't calculated, but taken as 0.1 eV. The transitions between bands are smeared by 0.1 eV, and their lifetimes, which would smooth peaks and dips, are left out.", "A reflectance is a flat surface's at normal incidence, and the colour is that of its mirror reflection in daylight. They and ε are means over polarisations. The film is free-standing and has that mean ε, and the sunlight is AM1.5G. The sphere is far smaller than the wavelength, and a value for a range is a mean over photon energy.", "These are the figures of the magnetic order that is given, and can change much with that order. The plasma energy and colour can be far off if the moments are false.", "The lowest plasmon is taken as the first energy at which ε₁ rises through zero with an ε₂ under 2, or under 5 if that zero is sharp.", "The remaining notes are on the crystal's structure and ground state.", "r²SCAN puts the magnetic metals Cr, Fe and Co too low in energy beside many of their compounds, so one that has been made can seem unstable, most of all where that element is among its competing phases.", "r²SCAN can give a metal moments that are too large, or that the real one lacks, and can choose the wrong order."], "values": {"unscreened_plasma_energy_of_free_electrons_eV": 7.01, "least_unscreened_plasma_energy_over_polarisations_eV": 5.83, "polarisation_of_plasmon_and_onset": "across c", "lowest_plasmon_eV": null, "interband_onset_eV": null, "reflectance_percent": {"450 nm": 65, "550 nm": 69, "633 nm": 71, "650 nm": 71}, "permittivity_at_633_nm": {"ε1": -16, "ε2": 25}, "interband_ε2": {"0.5 eV": 87, "0.75 eV": 55, "1 eV": 48, "1.25 eV": 40, "1.5 eV": 32, "2 eV": 23, "3 eV": 13, "5 eV": 5.7}, "plasmonic_quality_−ε1/ε2_at_633_nm": 0.64, "colour_CIELAB": {"L*": 87, "a*": 0, "b*": 3, "C*": 3}, "sunlight_absorbed_by_an_opaque_piece_percent": 26, "daylight_through_a_10_nm_film_percent": 18, "width_of_hyperbolic_range_eV": 0.0, "absorption_of_a_small_sphere_in_water_um2_per_um3": {"400 to 700 nm": 13, "700 to 1350 nm": 2.8}, "mean_interband_ε2_from_800_to_2500_nm": 49}, "structure": {"cell": {"a": 2.722, "c": 11.287}, "sites": [["Co", "1a", 0, 0, 0], ["Ni", "1d", 0.5, 0.5, 0.5], ["Pt", "2g", 0, 0, 0.3451], ["Pt", "2h", 0.5, 0.5, 0.1588]], "relaxed_in": "r²SCAN", "starting_structure": "a calculated one from the Alexandria database"}, "ground_state": {"method": "r²SCAN", "program": "dft", "energy_above_hull_meV_per_atom": 4, "magnetic_order": "ferromagnetic"}, "notes_on_the_results": {"notes": ["The free electrons' plasma energy is 7.01 eV (7.5 across c and 5.8 along c). The plasmon is given for light polarised across c, where the crystal conducts best. That polarisation's ε₁ first rises through zero at 6.57 eV, but with an ε₂ of 4.1 that is too damped to count as a plasmon. With such a loss a zero counts only if its width is under a fifth of its energy, and this one's width is 4.04 eV. That polarisation has no plasmon up to 24 eV.", "For light polarised across c, the ε₂ of the transitions between bands is already over 1 at 0.3 eV, the lowest energy that is looked at, so no onset is given.", "At 633 nm, depending on the polarisation, it reflects 72% across c and 69% along c, a contrast of 3 points.", "The absorption of a small sphere of it in water has no strong, clear peak between 0.5 and 5 eV, but rises to 93 μm² per μm³ by 5 eV. The sphere's plasmon needs ε₁ near −3.5 and a small ε₂.", "From 7.32 eV to 7.61 eV, ε₁ is negative for one polarisation and positive for another, and that is the widest of several such stretches. But to count as hyperbolic it has to be larger in size than ε₂ in both, and no such range is 0.05 eV wide. Within that stretch it comes nearest at 7.56 eV, where ε is −0.11 + 4.5i across c and 0.13 + 4.7i along c."]}, "run_times": {"this_property": ["r²SCAN single point with independent-particle optics (6 atoms, 1,296 k-points, 324-point k-mesh for the optics, 116 bands, k·p interpolation between the k-points, spin-polarised): 2.8 min on 4 vCPUs (AMD EPYC)."]}}